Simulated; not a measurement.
{"formula": "ScAlF6", "space_group": "Fm-3m", "property": "refractive index and optical absorption", "method": {"name": "r²SCAN by independent particles, moved to HSE06's gap, without excitons, local fields, phonons or spin–orbit coupling", "program": "dft", "known_error": "In our tests on 54 crystals with direct gaps over 1.2 eV, it missed the refractive index measured below the gap by 3% on average, while Abbe numbers were about a quarter too high, and absorption near the edge was often only half the measured."}, "notes": ["The onsets rest on HSE06's gap, which is too narrow in such halides, and leave out excitons, which lower a real edge and so take back part of that error. In our tests on five, that gap lay from 1.5 eV under the measured edge of absorption to 0.3 above it.", "The remaining notes are on the crystal's structure and ground state.", "The gap of a halide in r²SCAN is typically 25 to 35% too narrow, by our tests."], "structure": {"cell": {"a": 7.626}, "sites": [["Sc", "4a", 0, 0, 0], ["Al", "4b", 0.5, 0.5, 0.5], ["F", "24e", 0.2636, 0, 0]], "relaxed_in": "r²SCAN", "starting_structure": "a calculated one, made by putting other elements into a structure from the Materials Project or the Crystallography Open Database and relaxing it with the learned potential PET-OMat"}, "values": {"refractive_index_at_long_wavelengths": 1.39, "electronic_permittivity": 1.92, "refractive_index_at_589_nm": 1.39, "abbe_number": 95, "onset_of_direct_absorption_at_1_per_μm_eV": 9.24, "onset_above_band_gap_eV": 0.02, "onset_of_direct_absorption_at_10_per_μm_eV": 9.4, "direct_absorption_at_589_nm_per_μm": 0, "efficiency_of_an_ideal_solar_cell_0.5_μm_thick_by_direct_absorption_percent": 0.0}, "ground_state": {"method": "r²SCAN", "program": "dft", "energy_above_hull_meV_per_atom": 0, "magnetic_order": "none"}, "notes_on_the_results": {"notes": ["Every transition is moved up by 1.88 eV, which makes the least direct gap 9.22 eV, as in HSE06. That is also its band gap.", "The transition across r²SCAN's least direct gap, at Γ, is forbidden or nearly so: its Kane energy 2|p|²/m is under 0.01 eV. The first transition at that point whose mean Kane energy is 1 eV or more lies 0.74 eV higher.", "Up to 16 eV, the mean ε₂, smoothed, has peaks of 3.0 at 10.0 eV, 1.3 at 12.3 eV and 2.5 at 13.5 eV."]}, "run_times": {"this_property": ["HSE06 single point (8 atoms, 4×4×4 k-mesh): 6 s on 16 vCPUs (Intel Xeon).", "r²SCAN single point with independent-particle optics, 2 runs (8 atoms, 6×6×6 k-mesh): 5 s (1 k-point for the optics, 24 empty bands) and 19 s (33 empty bands) on 4 vCPUs (AMD EPYC).", "Together these used 3.2 vCPU-minutes."]}}